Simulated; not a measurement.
{"formula": "Rb2Se", "space_group": "Fm-3m", "property": "lattice thermal conductivity", "of": {"temperature_K": 300}, "method": {"name": "the phonons' Boltzmann equation with three-phonon, four-phonon and isotope scattering, and wave-like tunnelling between branches, on forces from r²SCAN+rVV10", "program": "The DFT code, phono3py 4.13 and FourPhonon 1.3, with our own scripts for the force constants", "known_error": "In our test of r²SCAN near 300 K on 44 crystals that are bonded in three dimensions, it lay typically 13% above single crystals' measured values and 50% above polycrystals', and one in ten was off by a factor of 2."}, "notes": ["The conductivity is a mean over directions, for the perfect lattice as it is at 0 K, whether or not that survives to this temperature.", "The force constants were fitted to the forces in 70 randomly displaced supercells, with Born charges found by perturbation theory with r²SCAN.", "The strongest bonds set the cubic forces' share, which says little of a loosely held atom.", "The carriers' medians are weighted by the heat that each mode carries, and that of the free path needn't be the product of the other two. These medians follow whichever modes still carry the heat, so more scattering can raise them.", "Branches are counted from the lowest at each wavevector.", "The phonons' mesh has 4,913 wavevectors, and a listed mode's share of the heat is that of all its equivalent wavevectors together. The modes nearest Γ also stand for the longer waves that the mesh misses, so their shares, and those of the lowest frequencies, depend on the mesh. The four-phonon rates are sampled at random, so the lifetime and share of a mode that is scattered mostly that way can be far off.", "Tunnelling between branches is in the conductivity, and is left out of the shares of the heat and of the medians.", "Wavevectors q are in the reciprocal axes of the conventional cell.", "The remaining notes are on the crystal's structure and ground state.", "The gap in r²SCAN+rVV10 is typically 20 to 30% too narrow, by our tests."], "caution": "Some of these results are doubtful; see the notes after them.", "values": {"conductivity_W_per_m_K": 2.5, "isotopically_pure_conductivity_W_per_m_K": 2.6, "conductivity_in_100_nm_grains_W_per_m_K": 1.7, "frequency_below_which_heat_is_carried_in_100_nm_grains_cm-1": {"50%": 42, "90%": 78}, "percent_of_heat_by_the_lowest_three_branches_in_100_nm_grains": 76, "lattice_thermal_diffusivity_mm2_per_s": 2.6, "isochoric_heat_capacity_MJ_per_m3_K": 0.97, "heat_carriers": {"median_free_path_nm": 21, "median_speed_km_per_s": 1.5, "median_lifetime_ps": 12, "percent_of_heat_capacity_that_carries_half_the_heat": 3.2}, "frequency_below_which_heat_is_carried_cm-1": {"50%": 32, "90%": 75}, "percent_of_heat_by_frequency_cm-1": {"0 to 10": 9, "10 to 20": 23, "20 to 30": 14, "30 to 40": 15, "40 to 50": 10, "50 to 60": 6, "60 to 70": 8, "70 to 80": 8, "80 to 90": 3, "over 90": 2}, "percent_of_heat_by_branch": {"1": 26, "2": 32, "3": 25, "4": 4, "5": 8, "6": 4, "7 to 9": 2}, "modes_that_carry_the_most_heat": [{"branch": 2, "at": "q = (2/17, 2/17, 0)", "equivalent_wavevectors": 12, "frequency_cm-1": 11, "speed_km_per_s": 1.5, "lifetime_ps": 430, "percent_of_heat": 4.3}, {"branch": 1, "at": "q = (1/17, 1/17, 1/17)", "equivalent_wavevectors": 8, "frequency_cm-1": 6, "speed_km_per_s": 1.4, "lifetime_ps": 420, "percent_of_heat": 3.4}, {"branch": 2, "at": "q = (1/17, 1/17, 1/17)", "equivalent_wavevectors": 8, "frequency_cm-1": 6, "speed_km_per_s": 1.4, "lifetime_ps": 420, "percent_of_heat": 3.4}, {"branch": 3, "at": "q = (1/17, 1/17, 1/17)", "equivalent_wavevectors": 8, "frequency_cm-1": 12, "speed_km_per_s": 2.7, "lifetime_ps": 91, "percent_of_heat": 2.7}, {"branch": 3, "at": "q = (2/17, 0, 0)", "equivalent_wavevectors": 6, "frequency_cm-1": 14, "speed_km_per_s": 2.8, "lifetime_ps": 110, "percent_of_heat": 2.5}, {"branch": 2, "at": "q = (3/17, 3/17, 1/17)", "equivalent_wavevectors": 24, "frequency_cm-1": 16, "speed_km_per_s": 1.4, "lifetime_ps": 160, "percent_of_heat": 2.4}, {"branch": 2, "at": "q = (3/17, 1/17, 1/17)", "equivalent_wavevectors": 24, "frequency_cm-1": 12, "speed_km_per_s": 1.5, "lifetime_ps": 84, "percent_of_heat": 1.6}, {"branch": 3, "at": "q = (3/17, 1/17, 1/17)", "equivalent_wavevectors": 24, "frequency_cm-1": 23, "speed_km_per_s": 2.7, "lifetime_ps": 22, "percent_of_heat": 1.4}], "heat_capacity_weighted_anharmonic_linewidth_percent_of_frequency": 3.9, "cubic_forces_at_classical_thermal_displacements_percent_of_harmonic": 30, "four_phonon_percent_of_heat_carrying_phonons_scattering": 16, "tunnelling_percent_of_conductivity": 3}, "structure": {"cell": {"a": 7.98}, "sites": [["Rb", "8c", 0.25, 0.25, 0.25], ["Se", "4a", 0, 0, 0]], "relaxed_in": "r²SCAN+rVV10", "starting_structure": "a measured one from the Crystallography Open Database"}, "ground_state": {"method": "r²SCAN+rVV10", "program": "dft", "energy_above_hull_meV_per_atom": 0, "magnetic_order": "none"}, "notes_on_the_results": {"notes": ["The conductivity would be 21% higher without four-phonon scattering, and 4% lower in the relaxation-time approximation.", "Our own correction for the longest sound waves, which phono3py's mesh samples poorly, gives 7% of the conductivity.", "The grains' walls are taken to scatter every phonon. The conductivity in grains includes 0.07 W/(m K) of tunnelling, which was calculated again with the walls' scattering added to the modes' widths.", "By the fitted force constants, the lowest optical mode at Γ is 79 cm⁻¹, with 100% of its kinetic energy on Rb; and the lowest mode of the waves that double the cell, at L, is 37 cm⁻¹, moving the atoms mostly across the wavevector, with 63% of its kinetic energy on Rb and 37% on Se. Under 40 cm⁻¹ the fit can be off by tens of cm⁻¹, and can hide a weak instability. A mode can be low because its atoms are heavy, so these shares needn't show which atom is held most loosely.", "A separate calculation of its harmonic spectrum, by frozen waves, found no imaginary mode at its own wavevectors."]}, "run_times": {"this_property": ["Drawing of randomly displaced supercells: 1 s on 4 vCPUs (AMD EPYC).", "r²SCAN+rVV10 single point, 34 runs: from 14 s (18 atoms, 2×2×2 k-mesh) to 23 s (30 atoms, 4 k-points) on 4 vCPUs (AMD EPYC), summing to 11 min.", "r²SCAN+rVV10 single point, 40 runs: from 6 s (27 atoms, 6 k-points) to 18 s (30 atoms, 12 k-points) on 16 vCPUs (AMD EPYC), summing to 7.2 min.", "r²SCAN DFPT permittivity and Born charges with their ground state (3 atoms, 5×5×5 k-mesh, further k-points of its own for the field's response): 13 s on 4 vCPUs (AMD EPYC).", "phono3py and FourPhonon, phonon Boltzmann transport with three-phonon scattering and randomly sampled four-phonon processes, after a fit of force constants to given forces (3 atoms, 4,913 three-phonon q-points): 91 s on 16 vCPUs (AMD EPYC).", "Together these used 3.0 vCPU-hours."]}}